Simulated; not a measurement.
{"formula": "C8H6BrNS2", "space_group": "P2_1", "property": "relaxed structure and formation energy", "method": {"name": "r²SCAN+rVV10", "program": "dft", "known_error": "On molecular and organic crystals with hydrogen in our tests, none with a Hubbard U, it put 14 formation energies 0.1 eV per atom below their measured enthalpies, and made volumes 5% too small, on average. Its competing phases and elements may have used any of our builds. Put on one zero, their energies agreed within 0.13 meV per atom in nine of ten, but about one magnetic run in fifty ended in another state."}, "notes": ["The hull is built from a list of measured and predicted phases of these elements, in the same method. Most of those were relaxed by a learned potential and then loosely by DFT, which in a few left the potential's cell as it was.", "The formation energy leaves out zero-point energy, which matters with so much hydrogen.", "The cohesive energy is relative to free atoms, and not to free molecules.", "An organic compound can lie far above the hull and still keep, since its bonds change only over high barriers.", "The groups are judged by their atoms' distances, and leave out bonds to metals.", "A label such as C1 counts that element's sites, in the structure's order.", "The formation energy is relative to graphite, H₂ molecules, N₂ molecules, orthorhombic S₈ and solid Br₂.", "Our list of phases has no other structure of this formula, so none was compared.", "In a crystal of molecules, the gap in r²SCAN+rVV10 was typically 35 to 45% narrower than by G₀W₀ in our tests."], "structure": {"cell": {"a": 9.74, "b": 3.893, "c": 11.563, "beta": 96.32}, "sites": [["C", "2a", 0.1038, 0, 0.3446], ["C", "2a", 0.1226, 0.0817, 0.8932], ["C", "2a", 0.1416, 0.9228, 0.4609], ["C", "2a", 0.1916, 0.9095, 0.262], ["C", "2a", 0.2658, 0.7528, 0.4938], ["C", "2a", 0.2705, 0.862, 0.0918], ["C", "2a", 0.3177, 0.7424, 0.299], ["C", "2a", 0.3565, 0.6603, 0.4149], ["H", "2a", 0.0076, 0.1325, 0.3177], ["H", "2a", 0.0403, 0.8937, 0.8974], ["H", "2a", 0.0755, 0.9963, 0.5262], ["H", "2a", 0.1031, 0.3089, 0.9435], ["H", "2a", 0.1307, 0.1535, 0.8031], ["H", "2a", 0.4521, 0.527, 0.4421], ["N", "2a", 0.1679, 0.9734, 0.1443], ["S", "2a", 0.2882, 0.9009, 0.9453], ["S", "2a", 0.407, 0.6656, 0.1804], ["Br", "2a", 0.3126, 0.6366, 0.6532]], "relaxed_in": "r²SCAN+rVV10", "before_relaxation": {"source": "a measured one from the Crystallography Open Database", "space_group": "P2_1", "cell": {"a": 9.784, "b": 3.951, "c": 11.608, "beta": 96.35}, "sites": [["C", "2a", 0.106, 0, 0.3439], ["C", "2a", 0.1257, 0.0839, 0.894], ["C", "2a", 0.143, 0.9226, 0.459], ["C", "2a", 0.1939, 0.9103, 0.2626], ["C", "2a", 0.2671, 0.7542, 0.4919], ["C", "2a", 0.2722, 0.869, 0.0934], ["C", "2a", 0.3181, 0.7445, 0.2984], ["C", "2a", 0.3559, 0.6654, 0.4147], ["H", "2a", 0.0218, 0.1129, 0.3205], ["H", "2a", 0.0537, 0.9155, 0.9011], ["H", "2a", 0.0845, 0.9834, 0.5158], ["H", "2a", 0.1084, 0.2844, 0.9399], ["H", "2a", 0.1254, 0.1484, 0.8124], ["H", "2a", 0.4403, 0.5542, 0.439], ["N", "2a", 0.1702, 0.9774, 0.144], ["S", "2a", 0.2909, 0.9064, 0.9463], ["S", "2a", 0.4078, 0.6708, 0.1805], ["Br", "2a", 0.3125, 0.6385, 0.6512]]}}, "values": {"formation_energy_eV_per_atom": 0.026, "energy_above_hull_meV_per_atom": 262, "cohesive_energy_eV_per_atom": 4.87, "band_gap_eV": 3.05, "gap_is_direct": false, "least_direct_gap_eV": 3.33, "density_g_per_cm3": 1.98, "volume_Å3_per_atom": 12.1, "magnetic_order": "none", "covalent_groups_of_non_metals_per_formula_unit": {"C8H6BrNS2": 1}, "dimensions_of_bonding": 0, "is_polar": true, "nearest_neighbours_Å": {"C–H": 1.08, "C–N": 1.3, "C–C": 1.39, "C–S": 1.73, "C–Br": 1.9}, "neighbours": {"C1, C3 and C8": "1 H at 1.08 Å and 2 C at 1.39 to 1.40 Å (C–C–C 117 to 120°)", "C2": "3 H at 1.09 Å and 1 S at 1.80 Å", "C4": "1 N at 1.38 Å and 2 C at 1.40 and 1.41 Å", "C5": "2 C at 1.39 Å (123° apart) and 1 Br at 1.90 Å", "C6": "1 N at 1.30 Å and 2 S at 1.73 and 1.76 Å", "C7": "2 C at 1.39 and 1.41 Å (122° apart) and 1 S at 1.73 Å", "H1, H2, H3, H4, H5 and H6": "1 C at 1.08 to 1.09 Å", "N": "2 C at 1.30 and 1.38 Å (110° apart)", "S1 and S2": "2 C at 1.73 to 1.80 Å (88 to 100° apart)", "Br": "1 C at 1.90 Å"}, "lowest_mixture_of_other_formulas": [{"formula": "C", "share_of_atoms": 0.417}, {"formula": "NH4Br", "space_group": "P-43m", "share_of_atoms": 0.333, "formation_energy_eV_per_atom": -0.6, "structure_is_from": "the Materials Project"}, {"formula": "CH4", "space_group": "I-43m", "share_of_atoms": 0.139, "formation_energy_eV_per_atom": -0.258, "structure_is_from": "the Materials Project"}, {"formula": "S", "share_of_atoms": 0.111}], "energy_above_that_mixture_meV_per_atom": 262}, "measured": ["Measured at 100 K: a = 9.784 Å, b = 3.951 Å, c = 11.608 Å and β = 96.35° (Dobrowolski et al., Acta Crystallographica E, 2011; COD 2232686). The relaxed volume is 2.3% smaller. In the measured cell, the relaxed fractional coordinates put every atom but H within 0.04 Å of its measured place, and every H within 0.17 Å. A measured place of H is often rough, above all where it was found with X-rays, which hardly see H and put it too near the atom that it is bonded to.", "Measured: volume 12.39 Å³/atom (100 K, diffraction)."], "notes_on_the_results": {"notes": ["DFT reaches this structure both by itself and after a learned potential has taken the relaxation's first steps. No distortion of lower symmetry was looked for, except any that an order of spins or orbitals brings, so the crystal may be unstable against one.", "The strongest bonds, judged by their lengths, form separate C₈H₆NS₂Br groups, and the shortest contact between those is H–H at 2.40 Å. Between atoms other than H it is C–N at 3.20 Å.", "No moments survive from a start with parallel spins.", "The band gap is indirect, from a point near k = (0, 0, 0.25) to the zone-boundary point k = (0, 0.5, 0.5). The least direct gap lies at a point near k = (0.27, 0, −0.23). Here k is in the reciprocal axes of the conventional cell."]}, "run_times": {"relaxation_and_ground_state": ["The learned potential PET-MAD, first guess at the structure, which DFT may not use (36 atoms): 26 s on 4 vCPUs (AMD EPYC).", "r²SCAN+rVV10 single point, 2 runs (36 atoms, spin-polarised): 9 s (20 k-points) and 12 s (24 k-points) on 16 vCPUs (AMD EPYC).", "r²SCAN+rVV10 relaxation, 3 runs (36 atoms): from 19 s (16 k-points, 9 steps) to 27 s (20 k-points, 13 steps) on 16 vCPUs, summing to 66 s.", "r²SCAN+rVV10 single point with band energies, 3 runs (36 atoms, 24 k-points): from 8 s (bands at 10 k-points) to 20 s (bands at 73 k-points) on 16 vCPUs (AMD EPYC), summing to 44 s.", "Together these used 37 vCPU-minutes."]}}